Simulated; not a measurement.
{"formula": "Nb2MoRh", "space_group": "P4/mmm", "property": "surface energy and work function", "of": {"face": "(1 0 0)", "termination": "half a plane of Nb, with MoRh at 1.61 Å beneath it as cut"}, "method": {"name": "r²SCAN on a slab", "program": "dft", "known_error": "In our r²SCAN tests, work functions were 0.2 eV too low on average and up to 0.7 (37 faces of 16 crystals), and five elements' mean surface energies within 21% of measurement; compounds' are untested."}, "notes": ["The surface stress is rough: in our test on one face of a metal, it went from 0.8 to 1.9 N/m with the mesh and the thickness.", "The cut leaves half of one plane on each side, and a face that ends in a whole plane can have very different values.", "The slab is bare and stoichiometric. A learned potential (PET-OMat) chose its cut and starting positions, from which r²SCAN relaxed it. A reconstruction may have been missed, and no other thickness was tried."], "values": {"surface_energy_J_per_m2": 2.82, "work_function_eV": 3.76, "tensile_surface_stress_averaged_over_directions_N_per_m": 1.9, "outer_atoms_move_out_from_slab_middle_A": {"Nb": -0.14}}, "structure": {"cell": {"a": 3.217, "c": 6.308}, "sites": [["Nb", "2g", 0, 0, 0.2444], ["Mo", "1c", 0.5, 0.5, 0], ["Rh", "1d", 0.5, 0.5, 0.5]], "relaxed_in": "r²SCAN", "starting_structure": "a calculated one from the Alexandria database", "slab": {"atoms": 40, "thickness_A": 16.1, "surface_cell": {"a": 3.22, "b": 12.62, "gamma": 90.0}}}, "ground_state": {"method": "r²SCAN", "program": "dft", "energy_above_hull_meV_per_atom": 25, "magnetic_order": "none"}, "notes_on_the_results": {"notes": ["The cut breaks 19.7 Nb–Mo (2.75 Å), 19.7 Nb–Rh (2.79 Å), 14.8 Nb–Nb (3.22 Å), 4.9 Mo–Mo (3.22 Å) and 4.9 Rh–Rh (3.22 Å) bonds per nm², for the two new faces together.", "Another cut of this face gives 2.85 J/m², as the mean of its two sides.", "Another cut of this face gives 2.68 J/m²."]}, "run_times": {"this_property": ["The learned potential PET-OMat, first guess at the structure, which DFT may not use (4 atoms): 12 s on 4 vCPUs (AMD EPYC).", "The learned potential PET-OMat, screening and relaxations of candidate slabs, 3 runs (at most 112 atoms): from 27 s (1 face) to 2.0 min (14 faces) on 16 vCPUs, summing to 3.1 min.", "r²SCAN relaxation in a fixed cell (8 atoms, 144 k-points, cell with vacuum, 4 steps): 34 s on 4 vCPUs (Intel Xeon).", "r²SCAN relaxation in a fixed cell, 6 runs (cell with vacuum): from 17 s (16 atoms, 64 k-points, 5 steps) to 76 s (40 atoms, 36 k-points, 6 steps) on 16 vCPUs, summing to 4.9 min.", "r²SCAN single point, 7 runs: from 17 s (4 atoms, 3,179 k-points) to 48 s (8 atoms, 1,785 k-points) on 4 vCPUs (Intel Xeon), summing to 4.0 min.", "r²SCAN single point, 7 runs: from 10 s (8 atoms, 1,701 k-points) to 1.7 min (40 atoms, 72 k-points, cell with vacuum) on 16 vCPUs, summing to 5.8 min.", "Together these used 4.0 vCPU-hours.", "These runs were for 7 cuts of its faces together."]}}